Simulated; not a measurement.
{"molecule": "SnF4(NHMe2)", "what": "The cross section and rate for the ionisation of (dimethylamine)tetrafluorotin by electrons, with its polarisability, in the gas", "formula": "C2H7F4NSn", "ligands": {"NHMe2": "dimethylamine"}, "about": "Each species is calculated as one molecule in vacuum, in its lowest form found. Molecules are chosen to fill series, and some have never been made.", "series": ["The ions of MF4(NHMe2), in the gas", "The ions of SnF4L (L neutral), in the gas"], "method": {"structure": "The lowest form found of the neutral, a singlet, from starts that the learned potential OrbMol-v2 proposed. It was relaxed in ωB97X-D3(BJ), in PySCF.", "cross_section": "The binary-encounter-Bethe (BEB) model of Kim and Rudd (Phys. Rev. A 50, 3954), a formula with no fitted constant, on the binding and kinetic energies of Hartree–Fock orbitals from PySCF 2.15.1. Those are in def2-TZVP. The level with the largest share (95%) of the orbital that ωB97X-D3(BJ)'s ion lacks is moved to ωB97M-V's vertical ionisation energy, as is any that lies above that, and the others keep Hartree–Fock's energies, which are often too deep. The rates depend strongly on those levels, so they're rougher than the peak. It's the total over all the ions that a collision gives, but leaves out excitation followed by autoionisation. Orbitals of like energies are listed together. Atoms beyond Ne have that basis uncontracted, and SBKJC core potentials, after Huo and Kim (Chem. Phys. Lett. 319, 576). Ionisation from those cores is left out.", "on_G₀W₀'s_levels": "The same sum, on ωB97X-D3(BJ)'s orbitals in that basis, with their binding energies from PySCF's G₀W₀ (density-fitted, by analytic continuation), and with no level moved. Each estimates a band of the photoelectron spectrum, without spin–orbit coupling, though beyond about 20 eV a real band often breaks up into satellites. Levels that DFT puts deeper than 40 eV only keep DFT's energies, and are marked so. A level's make-up is Löwdin's, in the free atoms' orbitals.", "dipole_and_polarisability": "ωB97M-V without its VV10 term, in PySCF, with all electrons in x2c-TZVPPall and diffuse functions. The polarisability is the electronic part alone, from the dipole in small static fields."}, "checks_against_measurements": ["On 13 measured peak cross sections of main-group molecules (etchants, CO2 and halides of Si, Ga, Ge and Sn), BEB on Hartree–Fock's levels is off by a mean of 1.54 Å² (20.6%), and it misses the limits that were set beforehand (20% in values, 50% in their differences, and 85% of those with the right sign). Its mean signed error is -9.8%, and its largest is 3.71 Å². Its differences between related molecules are 38% off, and 10 of the 11 that are clearly not zero have the right sign. On those 13, BEB on G₀W₀'s levels is off by 22.7%, and misses the limits too. On 7 more (alcohols, oxides of nitrogen and C2H2), which are too few to judge, the two are off by 12.5% and 20.6%, or 16.1% and 19.5% with a rough value for SiMe4.", "The rates, and the cross sections away from the peak, aren't checked.", "On 240 measured photoelectron bands up to 20 eV, of 50 small closed-shell molecules with no metal (matched in order), G₀W₀ is off by a mean of 0.24 eV (1.6%) and at most 1.0 eV, which passes the limit of 3% that was set beforehand. On 58 measured first bands of closed shells, many with heavy atoms, G₀W₀ is off by a mean of 0.15 eV (1.3%) and at most 0.5 eV, which passes the limit of 3% that was set beforehand. Radicals' aren't checked.", "On 16 measured polarisabilities (of hydrides, halides, three metallocenes and OsO4), ωB97M-V is off by a mean of 0.31 Å³ (3.6%), which passes the limit of 6% that was set beforehand, as do its trends. It had no case like this one, so this counts as unchecked."], "vertical_ionisation_energy_eV": {"ωB97M-V": 11.88, "PBE0-D3(BJ)": 11.59, "r²SCAN-D4": 11.24, "B2GP-PLYP-D3(BJ)": 11.93}, "Hartree–Fock_orbitals_[binding_eV,kinetic_eV,electrons]": [[13.5, 47.7, 2, "moved to the ionisation energy"], [15.5, 37.9, 4], [16.1, 82.4, 6], [16.2, 37.8, 2], [16.9, 78.6, 10], [17.1, 65.7, 2], [17.9, 69.7, 4], [18.2, 46.2, 2], [19.0, 46.7, 2], [20.0, 41.5, 2], [20.8, 44.6, 2], [25.3, 37.6, 2], [27.5, 37.4, 2], [35.2, 47.7, 2], [41.4, 105.1, 6], [42.0, 100.7, 2], [307.5, 435.9, 4], [426.2, 601.9, 2], [714.5, 1013.4, 8]], "BEB_cross_section_Å²": {"12 eV": 0.008, "15 eV": 0.219, "20 eV": 1.88, "30 eV": 6.23, "50 eV": 10.8, "70 eV": 12.6, "100 eV": 13.2, "200 eV": 11.7, "500 eV": 7.43, "1000 eV": 4.66}, "its_peak": {"eV": 101, "Å²": 13.2}, "BEB_rate_coefficient_for_Maxwellian_electrons_m³_per_s": {"kT = 2 eV": {"value": 4.7e-17, "with_the_methods'_highest_and_lowest_ionisation_energies": [4.6e-17, 6.1e-17]}, "kT = 3 eV": {"value": 6.8e-16, "with_the_methods'_highest_and_lowest_ionisation_energies": [6.8e-16, 7.7e-16]}, "kT = 5 eV": {"value": 7.4e-15, "with_the_methods'_highest_and_lowest_ionisation_energies": [7.4e-15, 7.9e-15]}, "kT = 10 eV": {"value": 5.8e-14, "with_the_methods'_highest_and_lowest_ionisation_energies": [5.8e-14, 6e-14]}}, "on_G₀W₀'s_levels": {"G₀W₀_levels_[binding_eV,kinetic_eV,electrons,make-up]": [[12.5, 55.2, 2, "45% N 2p, 23% F 2p"], [13.9, 85.9, 4, "98% F 2p"], [14.2, 86.1, 2, "98% F 2p"], [14.5, 76.1, 4, "84% F 2p"], [14.6, 81.2, 6, "96% F 2p"], [15.0, 45.5, 2, "40% C 2p, 24% H 1s"], [15.0, 50.6, 2, "35% F 2p, 26% C 2p"], [15.3, 58.8, 2, "55% F 2p"], [15.5, 43.9, 2, "41% C 2p, 29% F 2p"], [16.0, 60.4, 2, "64% F 2p"], [16.0, 69.0, 2, "80% F 2p"], [17.0, 37.4, 2, "44% C 2p, 31% N 2p"], [17.4, 46.0, 2, "38% F 2p, 26% C 2p"], [18.5, 41.2, 2, "25% C 2p, 23% N 2p"], [19.1, 37.6, 2, "34% N 2p, 20% C 2p"], [22.9, 38.5, 2, "35% H 1s, 29% C 2s"], [24.6, 38.6, 2, "48% C 2s, 30% H 1s"], [30.5, 49.0, 2, "49% N 2s"], [35.4, 106.0, 6, "91% F 2s"], [36.0, 99.5, 2, "88% F 2s"], [281.4, 435.5, 4, "99% C 1s", "DFT's"], [394.9, 601.4, 2, "100% N 1s", "DFT's"], [672.7, 1012.9, 8, "100% F 1s", "DFT's"]], "BEB_cross_section_Å²": {"15 eV": 0.305, "20 eV": 3.01, "30 eV": 8.0, "50 eV": 13.1, "70 eV": 14.9, "100 eV": 15.4, "200 eV": 13.4, "500 eV": 8.44, "1000 eV": 5.27}, "its_peak": {"eV": 96, "Å²": 15.4}, "BEB_rate_coefficient_for_Maxwellian_electrons_m³_per_s": {"kT = 2 eV": 7e-17, "kT = 3 eV": 1e-15, "kT = 5 eV": 1.1e-14, "kT = 10 eV": 7.6e-14}, "agreement": "Its first level, at 12.46 eV, is 5% above ωB97M-V's vertical ionisation energy. Its peak is 17% above that on Hartree–Fock's levels, and its rate at kT = 3 eV is 51% above theirs."}, "in_ωB97M-V": {"dipole_moment_D": 7.28, "mean_polarisability_Å³": 10.2}, "atoms_in_ωB97X-D3(BJ)_Å": "Sn 0.000 0.000 0.000; F -0.957 0.298 -1.633; F 0.211 1.427 1.262; F 1.749 0.120 -0.730; F 0.115 -1.819 0.590; C -2.826 1.115 0.633; N -2.055 -0.125 0.870; C -2.022 -0.496 2.303; H -2.862 1.314 -0.446; H -3.847 1.017 1.033; H -2.313 1.944 1.138; H -2.491 -0.883 0.350; H -1.487 -1.447 2.416; H -3.044 -0.588 2.701; H -1.485 0.290 2.852", "run_times": ["ωB97X-D3(BJ) relaxations of a neutral species, with its vibrations, and its single points in four functionals and with spin–orbit coupling, and its ions at that structure, its Hartree–Fock orbitals and its dipole in small fields, in PySCF (15 atoms): 1,434 s on 8 vCPUs (Intel Xeon).", "ωB97X-D3(BJ) single points of a neutral and its cation, with the neutral's Hartree–Fock orbitals and G0W0 levels, in PySCF (15 atoms): 81 s on 8 vCPUs (AMD EPYC)."]}